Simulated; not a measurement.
{"formula": "SrZr6O2F22", "space_group": "P6_3mc", "property": "point defect", "of": {"defect": "Cl on O's site", "site": ["O", "2b", "1/3", "2/3", 0.3535]}, "method": {"name": "HSE06 supercell at one k-point, with the atoms held where r²SCAN left them after a search in PBEsol, and corrected for its size", "program": "VASP 6.6.1, with our DFT code for the band gap and the permittivities, and pydefect 0.10.1 for the correction"}, "notes": ["Charges from +1 to −1 were calculated, in a supercell of 186 atoms whose images lie 13.0 Å apart. There, at one mean-value k-point, away from Γ, VASP relaxed twelve defect structures with PBEsol, and then, with r²SCAN, the best at each charge that the defect held. A relaxation stops, often at its first step in the second functional, once it is predicted to gain under 4 meV more in the first or 8 meV in the second, and that gain is counted. One that runs out of steps may have up to 50 meV left. The size correction (after Kumagai and Oba) uses a static permittivity of 11 to 32 by axis. Of two sites it is on the one that is lowest at a charge of +1, by 1.46 eV in PBEsol. Its other charges were started only there, and on another site its levels may differ.", "Only the nearest neighbours are listed, so longer bonds may be left out.", "The remaining notes are on the crystal's structure and ground state.", "The gap of a halide in r²SCAN is typically 25 to 35% too narrow, by our tests."], "caution": "Some of these results are doubtful; see the notes after them.", "values": {"host_band_gap_eV": 6.78, "stable_charges": null, "transition_levels": [{"charges": "+1/-1", "above_valence_band_eV": null, "below_conduction_band_eV": null}]}, "structure": {"cell": {"a": 7.51, "c": 15.03}, "sites": [["Sr", "2b", "1/3", "2/3", 0.0069], ["Zr", "6c", 0.1731, 0.8269, 0.3751], ["Zr", "6c", 0.1791, 0.8209, 0.652], ["O", "2b", "1/3", "2/3", 0.3535], ["O", "2b", "1/3", "2/3", 0.6772], ["F", "2a", 0, 0, 0.3074], ["F", "6c", 0.1135, 0.8865, 0.118], ["F", "6c", 0.1244, 0.8756, 0.9275], ["F", "6c", 0.1971, 0.8029, 0.5148], ["F", "6c", 0.4918, 0.5082, 0.1143], ["F", "6c", 0.493, 0.507, 0.9114], ["F", "12d", 0.0019, 0.331, 0.7635]], "relaxed_in": "r²SCAN", "starting_structure": "a guess, made by putting other elements into another crystal's structure, and relaxing or resizing it with learned potentials"}, "ground_state": {"method": "r²SCAN", "program": "our DFT code", "energy_above_hull_meV_per_atom": 0, "magnetic_order": "none"}, "notes_on_the_results": {"notes": ["The perfect crystal gains by a distortion that a defect or a carrier set off in another calculation, so it is probably unstable at 0 K, and these numbers are for the undistorted form.", "VASP then ran HSE06 on three of the defect's structures and on the perfect cell, with the atoms held. Those are the states that were stable in r²SCAN or might become so, and the hybrid hasn't tested any other charge. The valence-band top is the perfect cell's highest level, moved by r²SCAN's step from its k-point to the true top, and the gap of 6.8 eV is HSE06's by our DFT code.", "As the Fermi level rises through the gap, the defect's charge seems to go from +1 to −1. (+1/−1) isn't settled: at a charge of 0, the study in r²SCAN, with self-interaction taken out, traps its electron, and the hybrid binds it less than that study does, and by under 0.6 eV if at all, on a structure from that study. Whatever that state's energy, the charges +1 and −1 cross 6.25 eV above the valence-band top and 0.53 eV below the conduction-band bottom, so the donor level is at least that deep. The charge of −1 may not be stable at all, since the state at a charge of 0 may lie lower.", "Counting from the valence-band top, the study from r²SCAN's energies, in the same gap, has (+1/0) at 5.49 eV; (0/−1) unsettled at 6.66 eV. That study's energy at a charge of 0 isn't plain r²SCAN's, whose self-interaction tends to spread a carrier. The trapped electron's energy is taken from its orbital, as calculated in the same structure without that carrier.", "At a charge of +1, it has 3 Zr at 2.62 Å and 9 F at 2.68 to 2.73 Å, where O had 3 Zr at 2.11 Å and 9 F at 2.42 to 2.87 Å, and lies 1.0 Å off the site. At a charge of −1, it has 3 Zr at 2.61 Å and 12 F at 2.70 to 3.10 Å, where O had 3 Zr at 2.11 Å and 9 F at 2.42 to 2.87 Å, and lies 1.3 Å off the site.", "With self-interaction taken out, the study in r²SCAN traps an electron 1.29 eV from the conduction-band bottom, at a charge of 0. Methods can differ by half an eV or more on such a carrier, even on one structure.", "These further numbers aren't settled. A state at a charge of 0 isn't counted, since a carrier is bound less than in r²SCAN with its self-interaction taken out. If it is counted, then by HSE06's own states, at +1, 0 and −1, the metastable (+1/0) lies 0.49 eV below the conduction-band bottom.", "HSE06 often makes so wide a gap too narrow, by a few tenths of an eV or, in the widest, by over 2 eV, so levels may lie further from one edge or both than is given, and one just inside the true gap may be missed."], "on_the_method": {"known_error": "Twenty donors' levels were 0.13 eV from measured ones on average, but the eight deeper than 0.1 eV were 0.3 off and the worst 1.2."}}, "run_times": {"this_property": ["Our DFT code, r²SCAN single point (62 atoms, 18 k-points): 38 s on 4 vCPUs (AMD EPYC).", "Our DFT code, HSE06 single point with band energies (62 atoms, 18 k-points, bands at 1 k-point): 3.6 min on 32 vCPUs (AMD EPYC).", "Our DFT code, r²SCAN single point with band energies (62 atoms, 32 k-points, bands at 4 k-points): 21 s on 16 vCPUs (AMD EPYC).", "Our DFT code, r²SCAN DFPT Γ-point phonons, permittivity and Born charges with their ground state (62 atoms, 18 k-points, further k-points of its own for the field's response): 4.3 min on 16 vCPUs (AMD EPYC).", "pydefect, finite-size charge corrections, 16 runs: 2 to 4 s each on 4 vCPUs, summing to 49 s.", "Its runs, timed or not, include those on the perfect crystal, and the semilocal search for the defect's structures."]}}